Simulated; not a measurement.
{"formula": "La5Au2N2", "space_group": "Ima2", "property": "plasma frequency and Fermi velocity", "method": {"name": "r²SCAN+rVV10", "program": "The DFT code and BoltzTraP2 26.3.1", "known_error": "In our tests on 28 metals, its plasma frequencies missed the measured ones by 13% in the median and were mostly too high, most of all in the magnets Fe and FeSn, at 1.7 and 2.6 times the measured."}, "notes": ["BoltzTraP2 interpolated the bands from 202 irreducible k-points. The sums over the Fermi surface are at 300 K, without spin–orbit coupling. The plasma frequency is Drude's, unscreened. All electrons are taken to have one mean free path λ, which isn't calculated. Correlations that make electrons heavier are left out."], "values": {"plasma_frequency_eV": 2.05, "rms_fermi_velocity_1e5_m_per_s": 2.59, "resistivity_times_mean_free_path_1e-16_ohm_m2": 33.3, "lowest_plasma_frequency_eV": 1.37, "highest_plasma_frequency_eV": 2.48, "resistivity_times_mean_free_path_along_best_axis_1e-16_ohm_m2": 24.4, "resistivity_times_mean_free_path_along_worst_axis_1e-16_ohm_m2": 63.4}, "structure": {"cell": {"a": 18.721, "b": 7.268, "c": 7.028}, "sites": [["La", "4b", 0.25, 0.1289, 0], ["La", "8c", 0.0153, 0.2431, 0.1407], ["La", "8c", 0.1416, 0.5639, 0.9205], ["Au", "8c", 0.1046, 0.5221, 0.3827], ["N", "4a", 0, 0, 0.3992], ["N", "4b", 0.25, 0.0754, 0.3445]], "relaxed_in": "r²SCAN+rVV10", "starting_structure": "a calculated one from the Alexandria database"}, "ground_state": {"method": "r²SCAN+rVV10", "program": "dft", "energy_above_hull_meV_per_atom": 62, "magnetic_order": "none"}, "notes_on_the_results": {"notes": ["The plasma frequency is 2.48 eV along c, 2.14 along b and 1.37 along a, with a root mean square of 2.05. On their own k-mesh, these sums have 0.64 states per eV and atom at the Fermi level.", "The resistivity times λ is 24.4 × 10⁻¹⁶ Ω m² along c, 30.2 along b and 63.4 along a, with a harmonic mean of 33.3."]}, "run_times": {"this_property": ["r²SCAN+rVV10 single point with band energies, 5 runs (18 atoms, 120 k-points): from 28 s (bands at 93 k-points) to 3.9 min (bands at 320 k-points) on 16 vCPUs, summing to 7.5 min.", "BoltzTraP2, band interpolation and Boltzmann transport, 3 runs (18 atoms, 8 bands): from 2 s (32 irreducible k-points) to 2 s (202 irreducible k-points) on 4 vCPUs (Intel Xeon), summing to 6 s.", "Together these used 2.0 vCPU-hours."]}}